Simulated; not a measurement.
{"formula": "Ti6Nb5Au", "space_group": "Immm", "property": "orbital make-up of the electronic states", "method": {"name": "r²SCAN, with Löwdin's projections of the states", "program": "our DFT code", "known_error": "In our tests on 61 crystals, our DFT code and VASP agreed within 0.05 eV on a centre and 1 point on a share nine times in ten, but another choice of orbitals often changes a share by 10 to 60% of itself, and typically moves a centre by 0.1 eV, or by 0.3 for an early metal's d and 0.7 for a metal's p."}, "notes": ["Our DFT code projects the states on free atoms' orbitals, made orthogonal by Löwdin's method, and our own script averages over energy, so counts and shares are approximate.", "A shell's centre is the mean energy of the middle 80% of its filled states, over all its element's atoms, and its marks are the means around their 10% and 90% points. Its count includes its share of the bonds, so a formally empty shell has one too.", "Energies are from the Fermi level, and states are counted down to −12 eV, or −17 for Ti 3d and Nb 4d. A shell may have gaps between its marks, so its centre is a mean and needn't be a level. Weight in a distant band can pull a mark far out, and the centre too.", "Densities of states are of both spins, and are converged to about 5%, except beside narrow peaks and in dips. Those at the Fermi level are averaged over about 0.1 eV, so beside a steep edge they take in its tail.", "The rest of the states lies in shells that aren't named, such as most elements' outer s, or in no orbital, as between the atoms. Most metals' empty p shells aren't projected on, so their neighbours' counts and shares take in part of that weight.", "These states are calculated without spin–orbit coupling, which would split Au 5d.", "The remaining notes are on the crystal's structure and ground state.", "r²SCAN can give a metal moments that are too large, or that the real one lacks, and can choose the wrong order."], "caution": "The crystal's structure or ground state is in some doubt; see the notes after the results.", "structure": {"cell": {"a": 4.599, "b": 6.538, "c": 13.758}, "sites": [["Ti", "4g", 0, 0.2467, 0], ["Ti", "8l", 0, 0.2514, 0.3325], ["Nb", "2b", 0, 0.5, 0.5], ["Nb", "4i", 0, 0, 0.1649], ["Nb", "4j", 0.5, 0, 0.3297], ["Au", "2c", 0.5, 0.5, 0]], "relaxed_in": "r²SCAN", "starting_structure": "a calculated one from the Alexandria database"}, "values": {"filled_shells": {"Ti 3d": {"electrons_per_atom": 2.9, "centre_eV": -1.24, "lower_mark_eV": -3.1, "upper_mark_eV": -0.2}, "Nb 4d": {"electrons_per_atom": 4.5, "centre_eV": -1.52, "lower_mark_eV": -3.0, "upper_mark_eV": -0.3}, "Au 5d": {"electrons_per_atom": 9.5, "centre_eV": -5.37, "lower_mark_eV": -5.5, "upper_mark_eV": -4.4}}, "states_at_the_fermi_level_per_eV_per_atom": 1.38, "mean_states_per_eV_per_atom_in_ranges_from_the_fermi_level": {"−1.5 to 0 eV": 1.39, "−0.3 to 0 eV": 1.44, "0 to 0.3 eV": 1.17, "0 to 1.5 eV": 0.91}, "shares_at_the_fermi_level_percent": {"Ti 3d": 47, "Nb 4d": 36, "Au 5d": 1, "the rest": 16}, "states_at_the_fermi_level_per_eV_per_atom_of_its_element": {"Ti 3d": 1.3, "Nb 4d": 1.2, "Au 5d": 0.12}}, "ground_state": {"method": "r²SCAN", "program": "our DFT code", "energy_above_hull_meV_per_atom": 88, "magnetic_order": "antiferromagnetic", "kind_of_order_is_decided_in_this_method": false}, "notes_on_the_results": {"notes": ["Within 1.5 eV of the Fermi level the density of states, per eV and atom and averaged over about 0.1 eV, is highest (1.86) at −0.65 eV. It stays above half of that from −1.43 to +0.58 eV. Within 1.5 eV of the Fermi level it is lowest (0.56) at +1.45 eV.", "The remaining notes are on the crystal's structure and ground state.", "The magnetic order is undecided, since the lowest states are too close to rank with confidence."]}, "run_times": {"this_property": ["Our DFT code, r²SCAN single point with density of states (12 atoms, 8×8×8 k-mesh, 15×15×15 k-mesh for the density of states, spin-polarised): 8.4 min on 16 vCPUs (Intel Xeon)."]}}